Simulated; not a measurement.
{"material": "amorphous SiO₂/largely crystalline HfO₂ with an oxide layer of 50% W and 50% Zr, at 10.9×10¹⁴ cations/cm²", "family": "thinner and thicker dipole layers between amorphous silica and largely crystalline hafnia", "design": {"dopant": "Zr", "codopant": "W", "share": 50, "cations": 12}, "added_cations_1e14_per_cm2": {"W": 5.44, "Zr": 5.44}, "method": "Learned potentials made this structure. NEP89 quenched the two films, and PET-MAD relaxed them, and then, with every mass set to 25 u, melted the middle of the stack at 5000 K, held it at 3200 K for 4.5 ps, cooled it to 1400 K in 9 ps and then to 100 K, and relaxed it. r²SCAN at 500 eV (PAW, Γ point, dipole correction) then relaxed it for up to 12 steps, towards 0.12 eV/Å. Atoms tagged 0 stayed where the potentials put them, and those tagged 2 moved as one body. The undoped stacks' and crystalline oxides' values were calculated beforehand in the DFT code, with the same PAW files. A threshold shift is the vacuum step of a blank, which is the same stack with a layer of HfO₂, less this stack's. The blank's layer has as many cations as this one. What HSE06 adds to the blank is taken from a blank with eight. No cell was tested for whether bonds still join the silica to the hafnia.", "check_against_measurements": "At this dose the method failed its check. With La, Al and Y, mean shifts from the blank were 0.37 V off, where predicting no shift gives 0.29, though the three came out in the measured order. From the stack with no layer, which wasn't the check's zero, they were 0.20 V off. The measured values were interpolated or scaled from other doses, and the other elements and quantities are unchecked at this one. No measured shift was compared for W. No measured shift was compared for Zr.", "limits": "There is no silicon channel, gate metal or fixed charge, and the layer was put at the interface by hand. The potentials have no explicit long-range electrostatics. PET-MAD's energies favour large dipoles more than r²SCAN's do, so it probably exaggerates differences between layers. The slab's free faces can set its gap. The melt's height is fixed by an assumed volume for each oxide, which the added thickness mostly repeats.", "note": "This is one small glass. Its step scatters from glass to glass by 0.6 to 1.2 V, depending on the layer, so only the mean of many is a prediction. A state's shares are as the DFT code divides it among the atoms, and another division would give other shares.", "zero_of_the_shifts": "The blank only adds HfO₂ to HfO₂, which should shift nothing, yet its vacuum step lies 0.41 ± 0.05 V from that of the stack with no layer, for an unknown cause. So the zero of these shifts is unsure by about that much, and those from the blank were mostly more negative than the measured ones. This layer's mean shift is negative from the blank and positive from the stack with no layer, so the calculation doesn't show which way it moves a threshold.", "threshold_shift_of_all_cells_V": {"mean": -0.16, "standard_error": 0.068, "cells": 128, "mean_from_the_stack_with_no_layer": 0.25}, "r2SCAN": {"vacuum_step_hafnia_less_silica_eV": -2.579, "slab_gap_eV": 1.46, "highest_filled_state_shares": {"O": 0.95, "Si": 0.05, "Hf": 0.0, "W": 0.0, "Zr": 0.0}, "lowest_empty_state_shares": {"O": 0.36, "Si": 0.0, "Hf": 0.05, "W": 0.58, "Zr": 0.0}, "threshold_shift_V": 0.862, "largest_force_left_eV_per_angstrom": 0.111, "dopants": {"W": {"effective_coordination_number": 4.62, "oxygen_bond_angstrom": 1.834, "share_of_its_oxygens_on_Si": 0.11, "share_of_its_oxygens_on_Hf": 0.3}, "Zr": {"effective_coordination_number": 5.25, "oxygen_bond_angstrom": 2.07, "share_of_its_oxygens_on_Si": 0.07, "share_of_its_oxygens_on_Hf": 0.43}}, "Si_O_Si_bridges": 46, "oxygens_on_one_Si": 5, "O_O_bonds": 0}, "structure_from_the_learned_potentials": {"cell_angstrom": [10.5, 10.5, 31.0], "elements": "O O Si O O O O O O Si Si Si Si O O Si O Si O O O Si Si O O Si O O Si O O O O Si O Si Si O O Si O O O O O O O O Si O O O Si O O O O Si Si Si Si O Si Si O O O O O Si O O Hf O O Hf O Hf Hf O O O Hf Hf O O Hf O Hf O Hf O O O Hf O Hf O O O O O Hf O O O O O O O O O O O O O O O O Hf O O Hf Hf O O O Hf O O Hf Hf O O O Hf O O Hf Hf O Hf Hf Hf O O O W O Zr O O O O O O O W O O Zr O Zr W O O W O O O O W O Zr Zr O O O O O W O O O Zr O", "tags": "110010010100100011101110111010101001111001101001011001010110000100111010212121212121211122222212111112212222111211112111111211222211222212212122111111111111111111111111111111111111111111", "positions_angstrom": [[2.891, 2.307, 12.22], [4.394, 8.707, 9.581], [0.344, 5.976, 5.932], [9.718, 9.804, 5.121], [4.341, 2.372, 9.997], [4.152, 6.838, 7.619], [7.251, 0.693, 5.005], [0.461, 3.378, 12.162], [0.529, 8.757, 7.239], [6.641, 10.216, 11.132], [0.458, 9.596, 8.611], [3.5, 6.407, 6.192], [3.67, 5.966, 11.028], [6.832, 5.11, 6.482], [0.654, 3.058, 7.664], [5.507, 4.121, 6.351], [6.766, 10.327, 9.512], [9.184, 8.749, 10.971], [7.735, 5.561, 8.829], [6.113, 8.684, 7.625], [1.857, 2.328, 9.874], [5.173, 3.637, 9.485], [8.193, 5.838, 10.347], [4.323, 5.068, 5.735], [10.066, 8.365, 12.251], [2.956, 8.862, 10.421], [2.654, 4.929, 11.767], [5.189, 3.599, 7.859], [0.598, 2.087, 8.94], [5.562, 2.706, 5.479], [6.084, 3.444, 13.015], [8.28, 10.356, 7.208], [6.294, 1.159, 11.773], [6.818, 10.139, 7.892], [4.544, 0.043, 5.089], [3.089, 1.658, 10.69], [2.015, 3.643, 12.466], [5.67, 9.165, 11.895], [9.679, 9.427, 9.589], [5.759, 1.071, 5.642], [3.595, 9.379, 7.239], [4.661, 6.688, 12.223], [6.596, 3.332, 10.248], [9.48, 6.137, 6.862], [2.063, 4.163, 14.065], [8.721, 3.647, 7.212], [3.735, 7.748, 5.23], [1.63, 9.034, 9.519], [0.486, 8.895, 5.605], [9.829, 2.4, 9.896], [8.47, 7.396, 10.44], [1.92, 6.02, 6.41], [4.563, 8.34, 8.043], [7.055, 5.549, 11.487], [1.916, 9.595, 5.16], [4.593, 5.049, 10.05], [0.292, 7.362, 5.036], [4.507, 8.308, 12.601], [6.813, 2.684, 11.74], [8.717, 0.44, 5.737], [3.476, 9.358, 5.611], [0.119, 4.393, 5.453], [10.071, 3.192, 6.448], [9.665, 3.356, 11.194], [9.642, 1.796, 5.735], [0.574, 0.648, 8.235], [3.064, 8.749, 12.098], [3.166, 0.105, 10.605], [9.517, 9.849, 14.875], [8.234, 5.179, 7.349], [8.113, 9.778, 11.634], [5.866, 0.78, 7.238], [6.75, 5.867, 24.468], [2.109, 10.343, 20.281], [5.001, 6.98, 24.177], [6.822, 6.873, 20.616], [6.749, 4.494, 25.94], [4.99, 4.182, 21.87], [1.503, 3.203, 25.568], [8.593, 8.13, 20.141], [3.252, 4.494, 25.939], [6.856, 0.467, 22.315], [8.502, 8.453, 25.564], [10.029, 1.943, 19.993], [1.504, 9.708, 23.982], [0.255, 0.724, 18.582], [8.424, 4.178, 21.909], [10.082, 3.027, 21.857], [3.25, 5.867, 24.466], [3.251, 9.744, 25.94], [10.251, 0.62, 24.464], [10.251, 4.496, 25.941], [3.252, 2.053, 25.995], [6.752, 7.303, 25.993], [1.473, 9.394, 21.917], [1.503, 4.458, 23.985], [10.197, 6.77, 20.686], [10.275, 5.517, 22.367], [2.436, 3.489, 17.654], [8.023, 2.846, 20.218], [6.806, 8.416, 22.007], [8.5, 4.458, 23.986], [8.502, 3.203, 25.568], [1.489, 7.956, 20.113], [10.251, 2.055, 25.992], [3.25, 7.302, 25.991], [5.001, 1.732, 24.178], [10.251, 7.306, 25.992], [3.29, 3.038, 22.054], [5.436, 4.05, 16.922], [10.173, 6.436, 18.609], [8.5, 9.708, 23.98], [6.689, 2.941, 22.201], [10.3, 0.278, 22.166], [4.928, 7.86, 20.342], [3.293, 0.346, 22.351], [8.501, 6.982, 24.177], [3.335, 5.569, 22.204], [6.663, 5.582, 22.333], [8.742, 7.675, 17.779], [1.396, 5.35, 20.408], [5.177, 0.245, 20.508], [3.323, 1.498, 20.595], [6.751, 0.617, 24.468], [1.804, 0.024, 16.484], [3.039, 8.484, 17.345], [10.25, 9.746, 25.934], [1.502, 8.453, 25.564], [5.001, 9.705, 23.983], [1.503, 1.734, 24.177], [8.601, 9.537, 21.784], [1.422, 3.965, 21.917], [5.002, 4.456, 23.983], [6.752, 2.053, 25.994], [6.752, 9.744, 25.939], [5.002, 8.451, 25.567], [3.255, 5.98, 18.601], [8.501, 1.734, 24.177], [3.251, 0.617, 24.468], [3.199, 6.772, 20.544], [1.501, 6.983, 24.176], [4.923, 9.302, 21.891], [10.25, 5.868, 24.468], [5.002, 3.202, 25.566], [8.484, 5.605, 20.562], [3.093, 1.06, 18.351], [4.516, 8.575, 14.236], [2.406, 1.899, 16.797], [6.406, 1.329, 18.627], [5.36, 3.254, 15.088], [5.221, 9.906, 16.56], [6.963, 6.651, 18.533], [1.527, 2.462, 20.446], [9.451, 4.892, 10.708], [8.409, 2.78, 12.018], [0.408, 6.75, 14.048], [5.27, 5.336, 20.183], [6.921, 0.615, 17.117], [8.536, 1.393, 16.983], [2.954, 6.765, 15.3], [1.658, 9.636, 18.447], [8.245, 4.948, 13.99], [9.205, 8.081, 14.088], [4.324, 8.446, 16.082], [10.393, 8.987, 17.576], [5.122, 2.662, 20.361], [1.584, 5.762, 14.878], [10.234, 3.522, 18.814], [7.612, 9.466, 17.401], [8.27, 0.465, 20.312], [7.282, 7.396, 13.577], [6.832, 5.645, 13.342], [0.786, 5.323, 16.373], [5.195, 5.596, 18.091], [10.209, 0.304, 16.45], [10.246, 8.256, 22.081], [2.79, 7.081, 10.347], [5.331, 7.128, 16.611], [3.171, 8.249, 22.105], [3.62, 2.216, 15.501], [6.689, 1.577, 20.771], [6.334, 1.581, 15.635], [5.512, 5.271, 14.56], [8.844, 7.24, 15.927], [1.038, 4.863, 18.393], [0.736, 2.16, 16.116]]}, "structure_after_r2SCAN": {"cell_angstrom": [10.5, 10.5, 31.0], "elements": "O O Si O O O O O O Si Si Si Si O O Si O Si O O O Si Si O O Si O O Si O O O O Si O Si Si O O Si O O O O O O O O Si O O O Si O O O O Si Si Si Si O Si Si O O O O O Si O O Hf O O Hf O Hf Hf O O O Hf Hf O O Hf O Hf O Hf O O O Hf O Hf O O O O O Hf O O O O O O O O O O O O O O O O Hf O O Hf Hf O O O Hf O O Hf Hf O O O Hf O O Hf Hf O Hf Hf Hf O O O W O Zr O O O O O O O W O O Zr O Zr W O O W O O O O W O Zr Zr O O O O O W O O O Zr O", "tags": "110010010100100011101110111010101001111001101001011001010110000100111010212121212121211122222212111112212222111211112111111211222211222212212122111111111111111111111111111111111111111111", "positions_angstrom": [[2.951, 2.243, 12.171], [4.407, 8.698, 9.582], [0.344, 5.976, 5.932], [9.718, 9.804, 5.121], [4.449, 2.326, 10.012], [4.152, 6.838, 7.619], [7.251, 0.693, 5.005], [0.558, 3.408, 12.208], [0.529, 8.757, 7.239], [6.76, 10.168, 11.116], [0.458, 9.596, 8.611], [3.5, 6.407, 6.192], [3.739, 5.943, 10.984], [6.832, 5.11, 6.482], [0.654, 3.058, 7.664], [5.507, 4.121, 6.351], [6.84, 10.312, 9.509], [9.229, 8.684, 10.914], [7.754, 5.513, 8.844], [6.113, 8.684, 7.625], [1.966, 2.334, 9.795], [5.243, 3.606, 9.472], [8.235, 5.806, 10.343], [4.323, 5.068, 5.735], [10.195, 8.206, 12.102], [2.966, 8.844, 10.414], [2.729, 4.887, 11.695], [5.189, 3.599, 7.859], [0.66, 2.086, 8.926], [5.562, 2.706, 5.479], [6.169, 3.372, 12.918], [8.28, 10.356, 7.208], [6.428, 1.107, 11.764], [6.818, 10.139, 7.892], [4.544, 0.043, 5.089], [3.156, 1.626, 10.637], [2.14, 3.603, 12.43], [5.773, 9.106, 11.825], [9.662, 9.402, 9.546], [5.759, 1.071, 5.642], [3.595, 9.379, 7.239], [4.724, 6.661, 12.19], [6.692, 3.288, 10.193], [9.48, 6.137, 6.862], [2.379, 4.108, 14.014], [8.721, 3.647, 7.212], [3.735, 7.748, 5.23], [1.611, 9.013, 9.548], [0.486, 8.895, 5.605], [9.94, 2.405, 9.936], [8.427, 7.378, 10.411], [1.92, 6.02, 6.41], [4.563, 8.34, 8.043], [7.126, 5.485, 11.504], [1.916, 9.595, 5.16], [4.689, 5.027, 10.041], [0.292, 7.362, 5.036], [4.6, 8.284, 12.537], [6.933, 2.627, 11.665], [8.717, 0.44, 5.737], [3.476, 9.358, 5.611], [0.119, 4.393, 5.453], [10.071, 3.192, 6.448], [9.775, 3.373, 11.215], [9.642, 1.796, 5.735], [0.574, 0.648, 8.235], [3.145, 8.75, 12.1], [3.176, 0.077, 10.574], [9.845, 9.662, 14.72], [8.234, 5.179, 7.349], [8.219, 9.719, 11.656], [5.866, 0.78, 7.238], [7.276, 5.595, 24.282], [2.474, 10.237, 20.131], [5.528, 6.708, 23.991], [7.335, 6.663, 20.445], [7.275, 4.222, 25.754], [5.497, 3.96, 21.67], [2.029, 2.931, 25.382], [9.106, 7.943, 19.977], [3.778, 4.222, 25.753], [7.325, 0.21, 22.116], [9.028, 8.182, 25.378], [10.538, 1.848, 19.703], [2.03, 9.437, 23.796], [0.758, 0.621, 18.318], [8.947, 3.954, 21.71], [10.603, 2.796, 21.628], [3.776, 5.595, 24.28], [3.777, 9.472, 25.754], [10.778, 0.348, 24.278], [10.777, 4.225, 25.755], [3.778, 1.781, 25.809], [7.278, 7.031, 25.807], [1.988, 9.172, 21.736], [2.029, 4.186, 23.799], [10.711, 6.566, 20.512], [10.791, 5.265, 22.182], [2.85, 3.297, 17.413], [8.512, 2.681, 20.014], [7.332, 8.182, 21.84], [9.026, 4.186, 23.8], [9.028, 2.931, 25.382], [2.008, 7.787, 19.959], [10.778, 1.783, 25.806], [3.777, 7.031, 25.805], [5.528, 1.46, 23.992], [10.778, 7.034, 25.806], [3.791, 2.814, 21.863], [5.904, 3.896, 16.794], [10.7, 6.3, 18.458], [9.026, 9.436, 23.794], [7.209, 2.685, 22.019], [10.811, 0.025, 22.075], [5.451, 7.677, 20.156], [3.823, 0.112, 22.148], [9.027, 6.711, 23.991], [3.859, 5.341, 22.024], [7.182, 5.325, 22.142], [9.222, 7.498, 17.622], [1.921, 5.192, 20.248], [5.686, 0.048, 20.295], [3.811, 1.302, 20.391], [7.277, 0.346, 24.282], [2.284, -0.218, 16.311], [3.6, 8.355, 17.405], [10.777, 9.474, 25.748], [2.029, 8.182, 25.378], [5.527, 9.433, 23.797], [2.029, 1.463, 23.992], [9.127, 9.325, 21.611], [1.935, 3.76, 21.713], [5.528, 4.184, 23.797], [7.278, 1.781, 25.808], [7.278, 9.472, 25.753], [5.528, 8.179, 25.381], [3.726, 5.782, 18.416], [9.027, 1.462, 23.991], [3.777, 0.346, 24.283], [3.724, 6.581, 20.38], [2.027, 6.711, 23.99], [5.461, 9.105, 21.691], [10.777, 5.597, 24.283], [5.528, 2.93, 25.38], [9.002, 5.409, 20.388], [3.555, 0.882, 18.171], [4.748, 8.545, 14.164], [2.84, 1.682, 16.602], [6.942, 1.162, 18.465], [5.747, 3.086, 14.96], [5.71, 9.764, 16.437], [7.46, 6.484, 18.369], [2.054, 2.351, 20.186], [9.523, 4.906, 10.732], [8.51, 2.772, 12.009], [0.732, 6.655, 13.901], [5.745, 5.165, 20.007], [7.43, 0.459, 16.932], [9.041, 1.238, 16.783], [3.248, 6.794, 15.272], [2.099, 9.464, 18.298], [8.192, 4.747, 14.082], [9.452, 7.91, 13.956], [4.733, 8.344, 16.004], [10.856, 8.824, 17.415], [5.626, 2.47, 20.177], [1.937, 5.736, 14.767], [10.722, 3.448, 18.613], [8.118, 9.305, 17.221], [8.811, 0.298, 20.166], [7.463, 7.279, 13.601], [6.88, 5.57, 13.346], [1.138, 5.235, 16.241], [5.688, 5.46, 17.896], [10.676, 0.098, 16.228], [10.762, 8.028, 21.916], [2.829, 7.065, 10.356], [5.776, 7.004, 16.419], [3.702, 8.036, 21.918], [4.065, 1.988, 15.315], [7.206, 1.368, 20.582], [6.798, 1.441, 15.487], [5.498, 5.152, 14.465], [9.269, 7.022, 15.79], [1.596, 4.746, 18.205], [1.206, 1.913, 15.836]]}, "run_times": ["melt and quench of 2 cells with the learned potential PET-MAD, 64 runs (186 atoms): 4,592 to 6,851 s each on 4 vCPUs (AMD EPYC).", "r²SCAN relaxation, 128 runs (186 atoms): 148 to 1,033 s each on 16 vCPUs (AMD EPYC, Intel Xeon).", "HSE06 single point, 4 runs (186 atoms): 611 to 1,264 s each on 16 vCPUs (AMD EPYC, Intel Xeon)."]}